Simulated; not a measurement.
{"material": "amorphous SiO₂/largely crystalline HfO₂ with an oxide layer of 75% Sn and 25% Na", "family": "dipole layers between amorphous silica and largely crystalline hafnia", "design": {"dopant": "Na", "codopant": "Sn", "share": 75}, "added_cations_1e14_per_cm2": {"Na": 1.81, "Sn": 5.44}, "method": "Learned potentials made this structure. NEP89 quenched the two films, and PET-MAD relaxed them, and then, with every mass set to 25 u, melted the middle of the stack at 5000 K, held it at 3200 K for 4.5 ps, cooled it to 1400 K in 9 ps and then to 100 K, and relaxed it. r²SCAN at 500 eV (PAW, Γ point, dipole correction) then relaxed it for up to 12 steps, towards 0.12 eV/Å. Atoms tagged 0 stayed where the potentials put them, and those tagged 2 moved as one body. The undoped stacks' and crystalline oxides' values were calculated beforehand in the DFT code, with the same PAW files. A threshold shift is the vacuum step of a blank, which is the same stack with a layer of HfO₂, less this stack's.", "check_against_measurements": "This method missed its check: for six elements, differences between mean shifts were 0.32 V off, where 0.25 was allowed and predicting no change gives 0.44. That supports a large change's direction, and not its size. The other quantities are unchecked. No measured shift was compared for Na. No measured shift was compared for Sn.", "limits": "There is no silicon channel, gate metal or fixed charge, and the layer was put at the interface by hand. The potentials have no explicit long-range electrostatics. PET-MAD's energies favour large dipoles more than r²SCAN's do, so it probably exaggerates differences between layers. The slab's free faces can set its gap. The melt's height is fixed by an assumed volume for each oxide, which the added thickness mostly repeats.", "note": "This is one small glass. Its step scatters from glass to glass by 0.6 to 1.2 V, depending on the layer, so only the mean of many is a prediction. A state's shares are as the DFT code divides it among the atoms, and another division would give other shares.", "zero_of_the_shifts": "The blank only adds HfO₂ to HfO₂, which should shift nothing, yet its vacuum step lies 0.26 ± 0.05 V from that of the stack with no layer, for an unknown cause. So the zero of these shifts is unsure by about that much, and those from the blank were mostly more negative than the measured ones.", "threshold_shift_of_all_cells_V": {"mean": -0.454, "standard_error": 0.077, "cells": 123, "mean_from_the_stack_with_no_layer": -0.196}, "r2SCAN": {"vacuum_step_hafnia_less_silica_eV": -1.479, "slab_gap_eV": 3.481, "highest_filled_state_shares": {"O": 0.95, "Si": 0.0, "Hf": 0.04, "Sn": 0.01, "Na": 0.0}, "lowest_empty_state_shares": {"O": 0.55, "Si": 0.01, "Hf": 0.21, "Sn": 0.23, "Na": 0.0}, "threshold_shift_V": -0.196, "largest_force_left_eV_per_angstrom": 0.093, "dopants": {"Na": {"effective_coordination_number": 4.18, "oxygen_bond_angstrom": 2.421, "share_of_its_oxygens_on_Si": 0.56, "share_of_its_oxygens_on_Hf": 0.44}, "Sn": {"effective_coordination_number": 5.23, "oxygen_bond_angstrom": 2.036, "share_of_its_oxygens_on_Si": 0.39, "share_of_its_oxygens_on_Hf": 0.68}}, "Si_O_Si_bridges": 41, "oxygens_on_one_Si": 14, "O_O_bonds": 0}, "structure_from_the_learned_potentials": {"cell_angstrom": [10.5, 10.5, 29.0], "elements": "O O O Si O O O Si Si Si O O O O Si O O O O O O O O O O Si Si O O O Si Si O Si O O Si O O O Si Si Si O Si O O Si O O O O O O O O Si O Si O O Si Si O Si O Si Si O Si O O O Hf O O Hf O O Hf O O O Hf O O Hf Hf Hf O O Hf Hf O O O Hf Hf O O O O O O O Hf O Hf Hf Hf O O O O O O O Hf O O Hf O O Hf O Hf O O O Hf Hf O Hf O O O O O O O O Hf Hf O Sn O Sn O Na O O O Na O O Sn Sn O O O Sn O O Sn O", "tags": "100111011010110110000010100110101110001000001010011100100010110000110111221221111112122221112211212222122111121212221111221121111111212112222121111111111111111111111", "positions_angstrom": [[9.021, 8.842, 11.925], [8.244, 7.063, 5.119], [1.873, 1.411, 6.938], [6.734, 0.556, 13.074], [5.622, 3.914, 14.486], [2.461, 6.251, 10.078], [1.326, 9.439, 7.207], [6.689, 5.836, 10.685], [9.806, 2.751, 9.54], [7.905, 9.722, 8.414], [6.561, 1.837, 12.042], [9.821, 8.393, 6.397], [7.123, 7.185, 11.469], [0.864, 9.644, 11.518], [4.308, 3.884, 6.327], [0.523, 7.162, 12.389], [5.9, 3.05, 9.796], [9.495, 9.501, 8.744], [7.973, 9.884, 5.204], [5.726, 4.216, 5.604], [7.394, 2.097, 5.471], [3.8, 10.243, 7.432], [6.294, 2.548, 19.438], [7.485, 3.846, 7.52], [7.333, 5.874, 9.213], [7.238, 3.66, 5.908], [0.405, 1.994, 6.687], [0.88, 4.432, 12.562], [7.242, 4.456, 11.446], [1.698, 5.361, 7.674], [3.572, 5.502, 10.969], [2.68, 9.256, 8.055], [3.49, 3.909, 10.507], [2.384, 10.013, 11.217], [8.411, 2.237, 10.256], [7.784, 0.582, 7.533], [1.443, 4.853, 6.143], [3.001, 4.612, 5.633], [8.141, 0.524, 13.785], [8.394, 4.509, 5.129], [8.338, 4.94, 8.378], [3.43, 1.327, 7.328], [1.965, 6.646, 8.613], [0.536, 7.417, 8.67], [7.535, 8.779, 11.349], [4.382, 4.26, 7.931], [9.46, 4.332, 9.358], [0.031, 8.687, 7.8], [7.431, 8.528, 7.376], [2.636, 9.663, 9.657], [3.341, 9.445, 12.439], [6.527, 9.609, 12.304], [0.649, 3.451, 6.051], [0.347, 5.81, 5.34], [7.242, 9.446, 9.866], [4.195, 2.248, 6.24], [9.213, 5.822, 5.655], [9.158, 5.789, 7.282], [7.055, 2.863, 10.915], [9.852, 1.128, 5.807], [0.497, 1.456, 13.286], [0.026, 8.684, 12.538], [8.248, 0.815, 5.98], [3.086, 7.684, 7.994], [8.273, 8.459, 5.96], [10.147, 2.132, 8.083], [7.074, 3.646, 15.259], [4.4, 3.306, 9.268], [3.798, 1.894, 8.8], [4.041, 3.601, 14.71], [8.713, 6.833, 17.381], [5.089, 5.906, 10.559], [9.14, 1.087, 21.605], [5.216, 9.924, 22.306], [7.128, 6.948, 20.968], [3.943, 2.781, 23.504], [5.416, 6.244, 21.993], [5.719, 9.556, 20.25], [9.438, 7.996, 21.112], [1.014, 4.67, 19.33], [9.54, 0.536, 16.207], [1.612, 6.542, 20.135], [1.009, 2.63, 20.162], [2.836, 7.806, 23.25], [7.708, 5.071, 15.806], [1.048, 4.457, 21.811], [5.31, 2.711, 21.963], [7.77, 1.044, 23.142], [0.378, 6.453, 21.793], [2.4, 0.29, 15.228], [9.738, 5.734, 19.972], [8.29, 3.631, 19.349], [2.596, 4.46, 23.113], [3.397, 9.761, 23.699], [8.84, 3.69, 21.274], [3.719, 7.044, 18.581], [10.478, 2.655, 22.07], [2.254, 0.995, 19.721], [6.015, 8.192, 22.795], [6.864, 6.032, 23.491], [3.802, 4.364, 21.468], [6.33, 4.43, 21.586], [6.457, 7.704, 18.376], [8.73, 9.565, 23.104], [1.142, 8.402, 22.341], [9.874, 0.054, 18.02], [1.183, 1.093, 17.95], [1.888, 2.446, 16.693], [1.854, 8.059, 18.745], [7.991, 7.666, 22.665], [6.811, 2.702, 16.554], [9.139, 2.714, 23.623], [0.348, 3.007, 15.661], [1.465, 2.79, 23.676], [1.566, 6.215, 23.554], [1.12, 0.798, 22.135], [2.964, 8.511, 16.957], [8.317, 7.259, 19.376], [2.151, 4.007, 17.824], [0.623, 9.921, 19.761], [10.227, 9.894, 21.542], [3.87, 7.834, 21.592], [8.43, 9.451, 19.122], [3.398, 6.336, 16.636], [6.154, 0.101, 23.881], [6.52, 6.09, 17.14], [9.888, 4.01, 18.13], [8.627, 1.562, 18.894], [0.458, 8.902, 17.325], [4.826, 8.91, 18.503], [9.945, 5.485, 16.617], [5.666, 0.197, 17.86], [7.902, 4.358, 22.989], [7.269, 5.207, 18.835], [6.433, 0.983, 21.577], [2.714, 1.109, 11.631], [1.112, 6.282, 17.563], [6.664, 2.796, 23.472], [9.294, 6.09, 23.001], [3.82, 0.985, 21.628], [4.021, 6.072, 23.512], [3.495, 0.64, 13.615], [2.695, 1.18, 23.274], [3.587, 1.935, 18.668], [1.481, 2.665, 12.115], [5.39, 0.611, 14.002], [9.569, 1.67, 14.612], [3.897, 2.534, 15.981], [9.152, 5.092, 13.019], [3.085, 9.612, 19.382], [3.375, 5.86, 12.514], [4.949, 4.751, 17.323], [4.591, 7.699, 13.526], [0.171, 9.166, 14.089], [3.318, 2.737, 13.497], [5.16, 2.702, 17.712], [1.489, 9.013, 15.574], [3.059, 4.843, 15.073], [0.01, 5.867, 14.826], [2.443, 7.331, 14.863], [1.606, 5.973, 13.592], [0.606, 2.478, 10.389], [5.128, 6.996, 15.978], [6.959, 0.482, 19.406], [8.243, 3.164, 14.26]]}, "structure_after_r2SCAN": {"cell_angstrom": [10.5, 10.5, 29.0], "elements": "O O O Si O O O Si Si Si O O O O Si O O O O O O O O O O Si Si O O O Si Si O Si O O Si O O O Si Si Si O Si O O Si O O O O O O O O Si O Si O O Si Si O Si O Si Si O Si O O O Hf O O Hf O O Hf O O O Hf O O Hf Hf Hf O O Hf Hf O O O Hf Hf O O O O O O O Hf O Hf Hf Hf O O O O O O O Hf O O Hf O O Hf O Hf O O O Hf Hf O Hf O O O O O O O O Hf Hf O Sn O Sn O Na O O O Na O O Sn Sn O O O Sn O O Sn O", "tags": "100111011010110110000010100110101110001000001010011100100010110000110111221221111112122221112211212222122111121212221111221121111111212112222121111111111111111111111", "positions_angstrom": [[8.968, 8.873, 11.852], [8.244, 7.063, 5.119], [1.873, 1.411, 6.938], [6.678, 0.572, 12.992], [5.509, 4.013, 14.367], [2.449, 6.238, 10.073], [1.326, 9.439, 7.207], [6.664, 5.843, 10.66], [9.816, 2.762, 9.533], [7.905, 9.722, 8.414], [6.456, 1.842, 11.961], [9.821, 8.393, 6.397], [7.1, 7.189, 11.446], [0.833, 9.653, 11.464], [4.308, 3.884, 6.327], [0.467, 7.197, 12.329], [5.921, 3.066, 9.73], [9.495, 9.501, 8.744], [7.973, 9.884, 5.204], [5.726, 4.216, 5.604], [7.394, 2.097, 5.471], [3.8, 10.243, 7.432], [6.056, 2.748, 19.312], [7.485, 3.846, 7.52], [7.322, 5.88, 9.196], [7.238, 3.66, 5.908], [0.405, 1.994, 6.687], [0.827, 4.454, 12.462], [7.21, 4.462, 11.42], [1.698, 5.361, 7.674], [3.557, 5.495, 10.964], [2.68, 9.256, 8.055], [3.503, 3.902, 10.508], [2.357, 10.014, 11.196], [8.432, 2.254, 10.289], [7.784, 0.582, 7.533], [1.443, 4.853, 6.143], [3.001, 4.612, 5.633], [8.118, 0.576, 13.61], [8.394, 4.509, 5.129], [8.338, 4.94, 8.378], [3.43, 1.327, 7.328], [1.965, 6.646, 8.613], [0.536, 7.417, 8.67], [7.476, 8.788, 11.316], [4.382, 4.26, 7.931], [9.449, 4.34, 9.364], [0.031, 8.687, 7.8], [7.431, 8.528, 7.376], [2.641, 9.652, 9.651], [3.302, 9.449, 12.431], [6.456, 9.612, 12.262], [0.649, 3.451, 6.051], [0.347, 5.81, 5.34], [7.198, 9.459, 9.84], [4.195, 2.248, 6.24], [9.213, 5.822, 5.655], [9.158, 5.789, 7.282], [7.04, 2.872, 10.88], [9.852, 1.128, 5.807], [0.317, 1.497, 13.055], [-0.039, 8.716, 12.466], [8.248, 0.815, 5.98], [3.086, 7.684, 7.994], [8.273, 8.459, 5.96], [10.147, 2.132, 8.083], [6.97, 3.798, 15.149], [4.403, 3.304, 9.258], [3.798, 1.894, 8.8], [3.934, 3.674, 14.573], [8.443, 7.144, 17.184], [5.066, 5.915, 10.547], [8.789, 1.279, 21.392], [4.866, 10.116, 22.092], [6.784, 7.139, 20.752], [3.592, 2.973, 23.29], [5.065, 6.436, 21.78], [5.437, 9.749, 20.036], [9.109, 8.164, 20.912], [0.769, 4.854, 19.164], [9.229, 0.695, 16.07], [1.318, 6.724, 19.974], [0.713, 2.839, 19.952], [2.485, 7.999, 23.036], [7.522, 5.285, 15.616], [0.697, 4.649, 21.597], [4.959, 2.903, 21.75], [7.419, 1.236, 22.928], [0.028, 6.645, 21.58], [2.329, 0.334, 15.086], [9.453, 5.89, 19.738], [8.059, 3.834, 19.092], [2.245, 4.652, 22.899], [3.046, 9.954, 23.485], [8.5, 3.877, 21.048], [3.5, 7.223, 18.514], [10.127, 2.847, 21.857], [1.978, 1.165, 19.559], [5.665, 8.385, 22.582], [6.514, 6.224, 23.277], [3.452, 4.556, 21.254], [5.98, 4.622, 21.373], [6.199, 7.927, 18.135], [8.379, 9.757, 22.89], [0.791, 8.594, 22.127], [9.648, 0.233, 17.839], [0.93, 1.299, 17.778], [1.819, 2.641, 16.615], [1.636, 8.263, 18.628], [7.64, 7.858, 22.451], [6.72, 2.961, 16.519], [8.788, 2.906, 23.409], [0.359, 2.939, 15.432], [1.114, 2.982, 23.462], [1.216, 6.408, 23.341], [0.769, 0.99, 21.921], [2.812, 8.666, 16.86], [8.006, 7.445, 19.189], [1.992, 4.347, 17.633], [0.382, 10.099, 19.603], [9.877, 10.086, 21.328], [3.519, 8.026, 21.378], [8.185, 9.679, 19.026], [3.123, 6.309, 16.635], [5.803, 0.293, 23.668], [6.267, 6.267, 16.925], [9.686, 4.23, 17.861], [8.385, 1.76, 18.716], [0.29, 9.113, 17.176], [4.56, 9.095, 18.257], [9.704, 5.798, 16.498], [5.419, 0.522, 17.7], [7.551, 4.55, 22.775], [7.038, 5.43, 18.634], [6.082, 1.175, 21.363], [2.686, 1.103, 11.589], [0.901, 6.552, 17.395], [6.313, 2.989, 23.258], [8.944, 6.282, 22.787], [3.469, 1.177, 21.414], [3.67, 6.264, 23.299], [3.495, 0.674, 13.543], [2.345, 1.372, 23.06], [3.272, 2.166, 18.464], [1.472, 2.689, 12.054], [5.38, 0.641, 13.982], [9.484, 1.755, 14.448], [3.809, 2.588, 15.832], [9.092, 5.11, 12.876], [2.858, 9.85, 19.183], [3.318, 5.85, 12.504], [4.733, 4.866, 17.197], [4.427, 7.662, 13.572], [0.042, 9.214, 14.017], [3.276, 2.775, 13.357], [4.996, 2.766, 17.565], [1.384, 9.094, 15.454], [2.881, 4.843, 14.972], [-0.16, 5.854, 14.698], [2.241, 7.332, 14.841], [1.499, 5.974, 13.529], [0.672, 2.531, 10.3], [4.812, 7.075, 15.846], [6.725, 0.681, 19.268], [8.139, 3.264, 14.19]]}, "run_times": ["melt and quench of 2 cells with the learned potential PET-MAD, 64 runs (165 atoms): 2,116 to 9,102 s each on 4 vCPUs (AMD EPYC, Intel Xeon).", "r²SCAN relaxation, 128 runs (165 atoms): 138 to 1,027 s each on 16 vCPUs (AMD EPYC, Intel Xeon).", "HSE06 single point, 4 runs (165 atoms): 750 to 912 s each on 16 vCPUs (Intel Xeon)."]}